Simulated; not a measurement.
{"formula": "SrZnPF", "space_group": "P4/nmm", "property": "Seebeck coefficient against doping and temperature", "of": {"carriers": "electrons"}, "method": {"name": "Boltzmann equation at a constant relaxation time, on r²SCAN's bands with spin–orbit coupling", "program": "The DFT code and BoltzTraP2 26.3.1", "known_error": "In our only tests with gaps over 1 eV in r²SCAN, on three oxides and TiCoSb, whose gaps reach 2.2 eV, it fell short of all 14 measured coefficients, typically by a third. Our checks add no k-points between the lines that a note describes, so a value can occasionally be off by several times what they show, above all where many bands cross near an edge, as in a supercell."}, "notes": ["Each mass is that of one parabolic band with as many electrons and the same conductivity or Seebeck coefficient.", "While one sign of carrier conducts, the coefficient depends on how the relaxation time changes with energy, and not on its length. The second set of values has scattering in proportion to the density of states, which in doped crystals missed measurements by more, nearly always falling short, and sometimes had the wrong sign.", "The highest power factor is sought among the dopings of 10¹⁷ to 10²¹ per cm³ that give the coefficient the carriers' own sign, and leave the Fermi level within 0.5 eV of the gap.", "Doping only moves the Fermi level in the static crystal's bands, which is crude at 10²¹ per cm³. Phonon drag and polarons are left out, and whether the crystal can be so doped or so heated isn't calculated.", "The remaining notes are on the crystal's structure and ground state.", "The gap in r²SCAN is typically 20 to 30% too narrow, by our tests."], "caution": "Some of these results are doubtful; see the notes after them.", "structure": {"origin_choice": 2, "cell": {"a": 4.013, "c": 9.014}, "sites": [["Sr", "2c", 0.25, 0.25, 0.3412], ["Zn", "2a", 0.75, 0.25, 0], ["P", "2c", 0.25, 0.25, 0.8392], ["F", "2b", 0.75, 0.25, 0.5]], "relaxed_in": "r²SCAN", "starting_structure": "a measured one from the Crystallography Open Database"}, "values": {"net_doping_per_cm3": [1e+18, 1e+19, 1e+20, 1e+21], "seebeck_coefficient_microvolt_per_K": {"300 K": [-380, -194, -59, null], "600 K": [-473, -278, -105, null], "900 K": [-517, -325, -141, null]}, "seebeck_coefficient_with_scattering_by_density_of_states_microvolt_per_K": {"300 K": [-326, -144, -44, null], "600 K": [-421, -229, -78, null], "900 K": [-474, -280, -106, null]}, "seebeck_coefficient_by_axis_microvolt_per_K": {"a": {"300 K": [-381, -195, -59, null], "600 K": [-474, -279, -106, null], "900 K": [-518, -326, -142, null]}, "c": {"300 K": [-357, -166, -17, null], "600 K": [-425, -228, -52, null], "900 K": [-465, -269, -85, null]}}, "conductivity_over_relaxation_time_1e18_per_ohm_m_s": {"300 K": [0.1, 1.0, 9.1, null], "600 K": [0.096, 0.95, 8.7, null], "900 K": [0.091, 0.89, 8.2, null]}, "conductivity_over_relaxation_time_by_axis_1e18_per_ohm_m_s": {"a": {"300 K": [0.15, 1.5, 13, null], "600 K": [0.14, 1.4, 13, null], "900 K": [0.13, 1.3, 12, null]}, "c": {"300 K": [0.013, 0.12, 0.52, null], "600 K": [0.0088, 0.083, 0.46, null], "900 K": [0.0065, 0.061, 0.4, null]}}, "undoped_seebeck_coefficient_microvolt_per_K": {"600 K": -330, "900 K": -196}, "undoped_seebeck_coefficient_with_scattering_by_density_of_states_microvolt_per_K": {"600 K": -943, "900 K": -629}, "undoped_seebeck_coefficient_by_axis_microvolt_per_K": {"a": {"600 K": -316, "900 K": -188}, "c": {"600 K": -987, "900 K": -661}}, "undoped_conductivity_over_relaxation_time_1e18_per_ohm_m_s": {"600 K": 0.00013, "900 K": 0.0095}, "undoped_conductivity_over_relaxation_time_by_axis_1e18_per_ohm_m_s": {"a": {"600 K": 0.00019, "900 K": 0.014}, "c": {"600 K": 8.1e-06, "900 K": 0.00047}}, "undoped_carriers_of_each_sign_per_cm3": {"600 K": 900000000000000.0, "900 K": 7.1e+16}, "fermi_level_above_the_conduction_band_bottom_eV": {"300 K": [-0.05, 0.02, 0.17, null], "600 K": [-0.15, -0.03, 0.16, null], "900 K": [-0.28, -0.1, 0.14, null]}, "conductivity_mass_in_electron_masses": {"300 K": [0.27, 0.28, 0.31, null], "600 K": [0.29, 0.3, 0.32, null], "900 K": [0.31, 0.32, 0.34, null]}, "seebeck_mass_in_electron_masses": {"300 K": [0.41, 0.42, 0.43, null], "600 K": [0.43, 0.43, 0.41, null], "900 K": [0.42, 0.41, 0.4, null]}, "highest_power_factor_over_relaxation_time_1e10_W_per_m_K2_s": {"300 K": 4.3, "600 K": 11, "900 K": 17}, "doping_at_that_power_factor_per_cm3": {"300 K": 3e+19, "600 K": 5e+19, "900 K": 8e+19}, "seebeck_coefficient_at_that_power_factor_microvolt_per_K": {"300 K": -122, "600 K": -152, "900 K": -160}, "gap_of_these_bands_eV": 1.17}, "ground_state": {"method": "r²SCAN", "program": "dft", "energy_above_hull_meV_per_atom": 0, "magnetic_order": "none"}, "notes_on_the_results": {"notes": ["The bands have a gap of 1.17 eV, against a gap of 1.19 eV without spin–orbit coupling.", "Within 0.3 eV of their bottom, the conduction bands have minima at Γ (one valley).", "The sums count the calculated bands' states within 1.2 eV of the band edges, with BoltzTraP2's limit on the Fermi function's argument (fd._FD_XMAX) set to 60. For the second set, our script finds the mean squared velocity at each energy in bins of 0.005 meV, on up to eight randomly shifted k-meshes.", "BoltzTraP2 interpolated the bands from 751 k-points that symmetry leaves distinct, and misses further points near the edges by about 1 meV. The crystal's lattice planes lie up to 9.0 Å apart, so each k-point near a band edge was put on a line of 16 across the zone, at right angles to those planes. As a check, the sums were repeated with lines of half as many, and with a Fourier series that is smoother from one line to the next, each time with other random shifts. That changes the given tables of Seebeck coefficients and conductivities by 2% or less, with a coefficient's size taken as at least 86 μV/K and at most 500.", "The undoped values hang on the gap, and the coefficient above all on the assumption that electrons and holes have the same relaxation time. At 600 and 900 K they hold only for a perfect crystal, since a real one's defects can outnumber so few carriers. At 300 K so few carriers cross the gap that they aren't given.", "A null Seebeck coefficient at one doping is where the Fermi level would lie over 0.5 eV beyond the gap, which wasn't calculated.", "The values without an axis are for grains of all orientations side by side. It can conduct under 5% as well along c as it does at best, so the coefficient there is of little use, and a few carriers of the other sign can set it."]}, "run_times": {"this_property": ["r²SCAN+SOC single point with band energies, 4 runs (8 atoms, 64 k-points): from 8 s (bands at 28 k-points) to 21 s (bands at 191 k-points) on 16 vCPUs (AMD EPYC), summing to 56 s.", "r²SCAN+SOC single point with band energies, 2 runs (8 atoms, 64 k-points): 2.4 min (bands at 218 k-points) and 4.5 min (bands at 217 k-points) on 4 vCPUs (Intel Xeon).", "BoltzTraP2, band interpolation and Boltzmann transport, 3 runs (8 atoms, 5 bands): from 20 s to 35 s (both of those: 751 irreducible k-points) on 4 vCPUs (AMD EPYC), summing to 81 s.", "BoltzTraP2, band interpolation and search for valleys (8 atoms, 5 bands, 322 irreducible k-points): 11 s on 4 vCPUs (Intel Xeon).", "Together these used 49 vCPU-minutes."]}}